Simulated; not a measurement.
{"formula": "V5Ge3", "space_group": "P6_3/mcm", "property": "electric field gradients and quadrupole couplings", "method": {"name": "r²SCAN", "program": "dft", "known_error": "In our tests on 74 crystals, none a known magnet or with a U, 83 quadrupole couplings lay typically 10% from the measured ones, but small ones can be far off, and in four salts with nearly degenerate d orbitals Fe's Mössbauer splittings were mostly 1.6 to 3 times too large."}, "notes": ["The gradients are for atoms at rest. Vzz is the tensor's principal value of largest size. A coupling is the size of eQVzz/h, for the isotope's tabulated quadrupole moment Q (Stone, IAEA, INDC(NDS)-0833, 2021). A site's number counts its element's sites in the structure's order.", "The remaining notes are on the crystal's structure and ground state.", "A real form can lie above another if it is made at high pressure or temperature. DFT can also misrank two forms, as r²SCAN puts rutile above anatase, and hcp Co above bcc.", "r²SCAN can give a metal moments that are too large, or that the real one lacks, and can choose the wrong order."], "caution": "Some of these results are doubtful; see the notes after them.", "values": {"sites": {"V1": {"Vzz_1e21_V_per_m2": -3.67, "asymmetry": 0.13, "Vzz_axis": "towards a neighbouring V", "isotope": "51V", "quadrupole_coupling_size_MHz": 4.61, "highest_NQR_line_MHz": 0.986}, "V2": {"Vzz_1e21_V_per_m2": -1.31, "asymmetry": 0.27, "Vzz_axis": "at right angles to c", "isotope": "51V", "quadrupole_coupling_size_MHz": 1.65, "highest_NQR_line_MHz": 0.351}, "Ge": {"Vzz_1e21_V_per_m2": 8.57, "asymmetry": 0.44, "isotope": "73Ge", "quadrupole_coupling_size_MHz": 40.6, "highest_NQR_line_MHz": 6.67}}}, "structure": {"cell": {"a": 7.296, "c": 4.972}, "sites": [["V", "4d", "1/3", "2/3", 0], ["V", "6g", 0.2503, 0, 0.25], ["Ge", "6g", 0.6103, 0, 0.25]], "relaxed_in": "r²SCAN", "starting_structure": "a calculated one from the Materials Project"}, "ground_state": {"method": "r²SCAN", "program": "dft", "energy_above_hull_meV_per_atom": 39, "magnetic_order": "ferrimagnetic"}, "notes_on_the_results": {"notes": ["By Löwdin's projections, V1's d orbitals hold 4.07 electrons, and dxy + dx²−y² − (dxz + dyz)/2 − dz² is −0.11, with z along the axis of Vzz; V2's d orbitals hold 3.95 electrons, and dxy + dx²−y² − (dxz + dyz)/2 − dz² is −0.05, with z along the axis of Vzz. These counts move charge from anions to cations, so they compare only between sites with like neighbours, and to about 0.03 electron. A positive imbalance makes Vzz more positive, but uneven p orbitals, which aren't counted, often outweigh it.", "At Ge, a coarser mesh of k-points may change the gradient by up to a quarter, or by 0.04 × 10²¹ V/m² where it is small.", "The gradients are those of the magnetic state, whose order, uneven filling of the orbitals or slight distortion can give a site a gradient or an asymmetry that the structure's symmetry forbids. Where it makes a site's atoms differ, the largest is given. Vzz runs from −3.67 to −3.24 at V1, from −1.31 to −0.80 at V2 and from +7.61 to +8.57 at Ge. An NQR line leaves out the hyperfine field of that order, which would split it.", "The remaining notes are on the crystal's structure and ground state.", "The crystal lies 39 meV per atom above another structure of this formula, one from the Materials Project in space group I4/mcm.", "A non-collinear magnetic order, of which none was calculated, is likely to be lower.", "In its magnetic order, a distortion strains the crystal by up to 0.6% and shifts atoms by up to 0.03 Å, which is averaged out in the structure that is given."]}, "run_times": {"this_property": ["r²SCAN single point with electric field gradients, 2 runs (16 atoms, spin-polarised): 66 s (384 k-points) and 2.0 min (864 k-points) on 16 vCPUs (AMD EPYC).", "r²SCAN single point (16 atoms, 480 k-points, spin-polarised): 3.9 min on 16 vCPUs (Intel Xeon).", "Together these used 1.8 vCPU-hours."]}}